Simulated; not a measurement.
{"series": "Joins of Ti(0001) and Ru(0001)", "what_changes": "the share of the two first planes' atoms that have changed places", "about": "These values are gathered from the members' own records, and the series may have further members that aren't given here. A pair of members is compared in the methods that have both. The methods disagree on it if two put it in opposite orders, each by more than any stated margin, and it's otherwise too close to tell if one is within that margin. Signs are counted likewise. A percentage is null where the mean size is within the margin. Agreement between methods doesn't show that they're right.", "quantities": [{"quantity": "the specific resistance at 300 K, in fΩ m²", "methods_and_checks": ["Landauer transmission at zero bias between perfect leads, by plane-wave DFT, with every method on one structure. The value is 1/G − (1/G₁ + 1/G₂)/2, where G₁ and G₂ are the ballistic conductances of the two leads alone. This method missed its lab check. On sharp joins of 27 pairs of elemental metals, the main method differed from the resistances measured in cold, mostly sputtered multilayers by a factor of 1.8 on average, with 16 too high, and several off by over threefold. A magnet counted by a quarter of the sum of its two spins' resistances. Without the 4 pairs that mix most in those samples the mean factor was 1.6. Where two pairs' measurements differ by over 75%, it ordered them rightly 83% of the time. Through a layer of h-BN it was many orders of magnitude under the one measurement, whose transferred sheet may not have been in clean contact. We found no usable measurement for a conducting liner, a residue or a compound's join."], "members": [{"member": "none", "note": "13:16 cells of Ti:Ru, with their closest rows 14° apart and strains of up to 1.1%. In r²SCAN, PBEsol and LAK: a crystal's potential in the slab strays from its bulk's by over 0.15 eV somewhere, so the slab may be too short. Other forms, in r²SCAN: 1.7 (0.00 J/m² higher).", "r²SCAN": 1.77, "PBEsol": 1.62, "LAK": 1.93}, {"member": "about 25%", "note": "13:16 cells of Ti:Ru, with their closest rows 14° apart and strains of up to 1.1%. In r²SCAN, PBEsol and LAK: a crystal's potential in the slab strays from its bulk's by over 0.15 eV somewhere, so the slab may be too short. Other samples, in r²SCAN: 1.8 (0.13 J/m² higher, and with moments of up to 0.7 μB) and 1.93 (0.27 J/m² higher).", "r²SCAN": 1.89, "PBEsol": 1.79, "LAK": 2.0}, {"member": "about 50%", "note": "13:16 cells of Ti:Ru, with their closest rows 14° apart and strains of up to 1.1%. In r²SCAN, PBEsol and LAK: a crystal's potential in the slab strays from its bulk's by over 0.15 eV somewhere, so the slab may be too short. Other samples, in r²SCAN: 2.29 (0.01 J/m² higher, and with moments of up to 0.1 μB) and 2.5 (0.05 J/m² higher).", "r²SCAN": 2.27, "PBEsol": 2.16, "LAK": 2.38}], "agreement": {"margin": 0.02, "all methods": {"on_each_member's_sign": {"agree": 3, "disagree": 0}, "on_each_pair's_order": {"agree": 3, "disagree": 0}}, "PBEsol against r²SCAN": {"on_each_member's_sign": {"agree": 3, "disagree": 0}, "on_each_pair's_order": {"agree": 3, "disagree": 0}, "mean_difference": -0.12, "mean_absolute_difference_as_percent_of_the_mean_size": 6.1, "mean_absolute_difference_in_changes_between_members_as_percent_of_their_mean_size": 10.0}, "LAK against r²SCAN": {"on_each_member's_sign": {"agree": 3, "disagree": 0}, "on_each_pair's_order": {"agree": 3, "disagree": 0}, "mean_difference": 0.127, "mean_absolute_difference_as_percent_of_the_mean_size": 6.4, "mean_absolute_difference_in_changes_between_members_as_percent_of_their_mean_size": 10.0}}}, {"quantity": "the work of adhesion (the least, where several interfaces were parted), in J/m²", "methods_and_checks": ["Plane-wave DFT, at 0 K, with the other methods as single points. Works of adhesion missed our lab check, on 12 similar pairs, nearly all with Cu. Clean cells at 0 K differed from the measurements, most of which were made hot, by 99% of their size on average (10 too high)."], "members": [{"member": "none", "note": "13:16 cells of Ti:Ru, with their closest rows 14° apart and strains of up to 1.1%.", "r²SCAN": 5.0, "PBEsol": 5.29, "RPBE": 4.35}, {"member": "about 25%", "note": "13:16 cells of Ti:Ru, with their closest rows 14° apart and strains of up to 1.1%.", "r²SCAN": 5.56, "PBEsol": 5.77, "RPBE": 4.82}, {"member": "about 50%", "note": "13:16 cells of Ti:Ru, with their closest rows 14° apart and strains of up to 1.1%.", "r²SCAN": 5.93, "PBEsol": 6.09, "RPBE": 5.13}], "agreement": {"margin": 0.05, "all methods": {"on_each_member's_sign": {"agree": 3, "disagree": 0}, "on_each_pair's_order": {"agree": 3, "disagree": 0}}, "PBEsol against r²SCAN": {"on_each_member's_sign": {"agree": 3, "disagree": 0}, "on_each_pair's_order": {"agree": 3, "disagree": 0}, "mean_difference": 0.22, "mean_absolute_difference_as_percent_of_the_mean_size": 4.0, "mean_absolute_difference_in_changes_between_members_as_percent_of_their_mean_size": 14.0}, "RPBE against r²SCAN": {"on_each_member's_sign": {"agree": 3, "disagree": 0}, "on_each_pair's_order": {"agree": 3, "disagree": 0}, "mean_difference": -0.73, "mean_absolute_difference_as_percent_of_the_mean_size": 13.3, "mean_absolute_difference_in_changes_between_members_as_percent_of_their_mean_size": 16.1}}}]}